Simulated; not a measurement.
{"formula": "Ca4In3", "space_group": "R-3m", "property": "orbital make-up of the electronic states", "method": {"name": "r²SCAN, with Löwdin's projections of the states", "program": "our DFT code", "known_error": "In our tests on 61 crystals, our DFT code and VASP agreed within 0.05 eV on a centre and 1 point on a share nine times in ten, but another choice of orbitals often changes a share by 10 to 60% of itself, and typically moves a centre by 0.1 eV, or by 0.3 for an early metal's d and 0.7 for a metal's p."}, "notes": ["Our DFT code projects the states on free atoms' orbitals, made orthogonal by Löwdin's method, and our own script averages over energy, so counts and shares are approximate.", "A shell's centre is the mean energy of the middle 80% of its filled states, over all its element's atoms, and its marks are the means around their 10% and 90% points. Its count includes its share of the bonds, so a formally empty shell has one too.", "Energies are from the Fermi level, and states are counted down to −17 eV. A shell may have gaps between its marks, so its centre is a mean and needn't be a level. Weight in a distant band can pull a mark far out, and the centre too.", "Densities of states are of both spins, and are converged to about 5%, except beside narrow peaks and in dips. Those at the Fermi level are averaged over about 0.1 eV, so beside a steep edge they take in its tail.", "The rest of the states lies in shells that aren't named, such as most elements' outer s, or in no orbital, as between the atoms. Most metals' empty p shells aren't projected on, so their neighbours' counts and shares take in part of that weight.", "The empty d shell of Ca is projected on for the shares, and not for the counts.", "The d shell of Ca is wide enough to take in part of the neighbours' states, so its weight at the Fermi level can be too high.", "These states are calculated without spin–orbit coupling, which would split In 5p."], "caution": "The crystal's structure or ground state is in some doubt; see the notes after the results.", "values": {"filled_shells": {"In 5s": {"electrons_per_atom": 1.6, "centre_eV": -5.18, "lower_mark_eV": -6.5, "upper_mark_eV": -2.5}, "In 5p": {"electrons_per_atom": 3.0, "centre_eV": -1.23, "lower_mark_eV": -3.4, "upper_mark_eV": -0.2}}, "states_at_the_fermi_level_per_eV_per_atom": 0.45, "mean_states_per_eV_per_atom_in_ranges_from_the_fermi_level": {"−1.5 to 0 eV": 0.7, "−0.3 to 0 eV": 0.93, "0 to 0.3 eV": 0.44, "0 to 1.5 eV": 0.53}, "shares_at_the_fermi_level_percent": {"In 5p": 57, "Ca 3d": 31, "In 5s": 4, "the rest": 7}, "states_at_the_fermi_level_per_eV_per_atom_of_its_element": {"Ca 3d": 0.24, "In 5s": 0.045, "In 5p": 0.6}}, "structure": {"cell": {"a": 5.395, "c": 26.554}, "sites": [["Ca", "6c", 0, 0, 0.1259], ["Ca", "6c", 0, 0, 0.3766], ["In", "3a", 0, 0, 0], ["In", "6c", 0, 0, 0.2516]], "relaxed_in": "r²SCAN", "starting_structure": "a calculated one from the Alexandria database"}, "ground_state": {"method": "r²SCAN", "program": "our DFT code", "energy_above_hull_meV_per_atom": 59, "magnetic_order": "none"}, "notes_on_the_results": {"notes": ["Within 1.5 eV of the Fermi level the density of states, per eV and atom and averaged over about 0.1 eV, is highest (1.18) at −1.10 eV. It stays above half of that from −1.28 to −0.93 eV. Within 1.5 eV of the Fermi level it is lowest (0.32) at +0.40 eV.", "The remaining notes are on the crystal's structure and ground state.", "Another structure of this formula, one from Alexandria in space group R-3, lies 35 meV per atom below the crystal."]}, "run_times": {"this_property": ["Our DFT code, r²SCAN single point with density of states, 2 runs (7 atoms, 8×8×8 k-mesh, 14×14×14 k-mesh for the density of states): 20 to 23 s each on 16 vCPUs (AMD EPYC).", "Of these, the runs added for the analysis of the shells (methods run: r²SCAN) used 6.1 vCPU-minutes.", "Of these, the runs added for the analysis of the Fermi level (methods run: r²SCAN) used 5.3 vCPU-minutes.", "A calculation may also rest on runs that weren't added for it."]}}